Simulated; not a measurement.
{"formula": "Ag2CdGeTe2Se2", "space_group": "C2", "property": "point defect", "of": {"defect": "Mn on Ge's site"}, "method": {"name": "HSE06 supercell at one k-point, with the atoms held where r²SCAN+rVV10 left them after a search in PBEsol, and corrected for its size", "program": "VASP 6.6.1, with our DFT code for the band gap and the permittivities, and pydefect 0.10.1 for the correction", "known_error": "Twelve levels of V to Ni in five semiconductors, none an oxide or halide, lay 0.2 eV too near the valence band on average and up to 0.75."}, "notes": ["Only the nearest neighbours are listed, so longer bonds may be left out.", "The remaining notes are on the crystal's structure and ground state.", "The ground state's two gaps alone don't show whether spin–orbit coupling has inverted the bands.", "r²SCAN+rVV10 puts Cu's and Ag's filled d levels too high, so such a compound's gap is typically 0.6 to 1.1 eV too narrow, and can close.", "With spin–orbit coupling a gap in r²SCAN+rVV10 is usually too narrow, unless the bands are inverted, so it needn't be nearer the real one than the gap without."], "caution": "Some of these results are doubtful; see the notes after them.", "values": {"host_band_gap_eV": 0.8, "stable_charges": null, "transition_levels": [{"charges": "+1/0", "above_valence_band_eV": null, "below_conduction_band_eV": null}, {"charges": "0/-1", "above_valence_band_eV": null, "below_conduction_band_eV": null}, {"charges": "-1/-2", "above_valence_band_eV": null, "below_conduction_band_eV": null}]}, "structure": {"cell": {"a": 13.625, "b": 6.096, "c": 6.067, "beta": 115.02}, "sites": [["Ag", "4c", 0.2481, 0, 0.2837], ["Cd", "2a", 0, 0.5347, 0], ["Ge", "2b", 0, 0.0522, 0.5], ["Te", "4c", 0.1307, 0.7986, 0.8459], ["Se", "4c", 0.114, 0.2608, 0.3693]], "relaxed_in": "r²SCAN+rVV10", "starting_structure": "a calculated one from the Open Quantum Materials Database"}, "ground_state": {"method": "r²SCAN+rVV10", "program": "our DFT code", "energy_above_hull_meV_per_atom": 34, "magnetic_order": "none"}, "notes_on_the_results": {"notes": ["Charges from +3 to −3 were calculated, in a supercell of 48 atoms whose images lie 11.5 Å apart. There, at one mean-value k-point, away from Γ, VASP relaxed 39 defect structures with PBEsol, and then, with r²SCAN+rVV10, the best at each charge that the defect held. A relaxation stops, often at its first step in the second functional, once it is predicted to gain under 4 meV more in the first or 8 meV in the second, and that gain is counted. One that runs out of steps may have up to 50 meV left. The size correction (after Kumagai and Oba) uses a static permittivity of 11.1 to 12.1 by axis, from our DFT code's perturbation theory with r²SCAN. That functional gives this crystal a direct gap of only 0.35 eV, so the permittivity is a rough one, from a coarse k-mesh that avoids the points of high symmetry.", "VASP then ran HSE06 on six of the defect's structures and on the perfect cell, with the atoms held. Those are the states that were stable in r²SCAN or might become so, with any other spin that lay lowest in PBEsol but that neither of the two could hold, and the hybrid hasn't tested any other charge. The valence-band top is the perfect cell's highest level, moved by r²SCAN's step from its k-point to the true top, and the gap of 0.8 eV is HSE06's by our DFT code. These values leave out spin–orbit coupling, which narrows the ground state's gap by 0.11 eV.", "A carrier is widely spread in the hybrid. In so small a cell its exchange with itself and the size correction then make its level too deep, so that isn't settled. In our tests such acceptors came out 0.15 to 0.35 eV deeper than measured.", "As the Fermi level rises through the gap, the defect's charge seems to go from +1 to 0, then −1, then −2. (+1/0) isn't settled, and came out 0.11 eV above the valence-band top and 0.69 eV below the conduction-band bottom. (0/−1) isn't settled, and came out 0.31 eV above the valence-band top and 0.49 eV below the conduction-band bottom. (−1/−2) isn't settled, and came out 0.68 eV above the valence-band top and 0.12 eV below the conduction-band bottom.", "Counting from the valence-band top, the study from r²SCAN+rVV10's energies, in the same gap, has (+1/−1) at 0.24 eV. Not all of that study's levels are settled.", "At a charge of +1, with two unpaired electrons and 68% of the atoms' spin on one Mn, it has 2 Se at 2.40 Å and 2 Te at 2.65 Å, where Ge had 2 Se at 2.39 Å and 2 Te at 2.61 Å. At a charge of 0, with three unpaired electrons and 78% of the atoms' spin on one Mn, it has 2 Se at 2.39 Å and 2 Te at 2.66 Å, where Ge had 2 Se at 2.39 Å and 2 Te at 2.61 Å. At a charge of −1, with four unpaired electrons and 89% of the atoms' spin on one Mn, it has 2 Se at 2.42 Å and 2 Te at 2.70 Å, where Ge had 2 Se at 2.39 Å and 2 Te at 2.61 Å. At a charge of −2, with five unpaired electrons and 97% of the atoms' spin on one Mn, it has 2 Se at 2.47 Å and 2 Te at 2.72 Å, where Ge had 2 Se at 2.39 Å and 2 Te at 2.61 Å.", "In HSE06 some of the charge is in a band at a charge of +3 and −3, so those are left out.", "At a charge of +1 and 0 a carrier has a wide orbital, which in so small a cell gains up to 0.10 eV too much by exchange with itself, so it may be bound that much less.", "Where Mn has a partly filled d or f shell, its levels are less sure, since its structures and spins come from semilocal functionals, and a hybrid too can misplace such a shell. At a charge of +1 the host's own atoms have taken moments in the hybrid, which the runs without spin lack. That can make it far too stable, so these levels and energies can't be trusted. That near the conduction-band bottom, and at so high a charge, (−1/−2) may not lie in the gap at all, given the error of the correction for the cell's size."]}, "run_times": {"this_property": ["Our DFT code, r²SCAN single point, 2 runs (8 atoms): 8 s (48 k-points) and 28 s (180 k-points) on 4 vCPUs (Intel Xeon 6975P-C).", "Our DFT code, r²SCAN single point with band energies, 2 runs (8 atoms, 96 k-points): 15 s (bands at 5 k-points) and 68 s (bands at 185 k-points) on 4 vCPUs (Intel Xeon 6975P-C).", "Our DFT code, HSE06 single point with band energies (8 atoms, 75 k-points, bands at 2 k-points): 2.5 min on 16 vCPUs (AMD EPYC).", "Our DFT code, HSE06 single point (8 atoms, 75 k-points): 2.0 min on 16 vCPUs (AMD EPYC).", "Our DFT code, r²SCAN single point with band energies (8 atoms, 75 k-points, bands at 4 k-points): 16 s on 4 vCPUs (AMD EPYC).", "Our DFT code, r²SCAN DFPT permittivity and Born charges with their ground state (8 atoms, 32 k-points): 2.2 min on 16 vCPUs (AMD EPYC).", "Our DFT code, r²SCAN DFPT Γ-point phonons with their ground state (8 atoms, 32 k-points): 26 s on 16 vCPUs (AMD EPYC).", "pydefect, finite-size charge corrections, 47 runs: 2 to 3 s each on 4 vCPUs, summing to 1.9 min.", "Its runs, timed or not, include those on the perfect crystal, and the semilocal search for the defect's structures."]}}